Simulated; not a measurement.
{"formula": "SrTeO4", "space_group": "Pbcn", "property": "point defect", "of": {"defect": "O vacancy", "site": ["O", "8d", 0.2143, 0.3333, 0.1314]}, "method": {"name": "r²SCAN supercell at one k-point, searched from several starting structures in PBEsol, corrected for its size, and set against HSE06's band edges", "program": "VASP 6.6.1, with our DFT code for the band edges and the permittivity, and pydefect 0.10.1 for the correction", "known_error": "Seven anion vacancies' levels were 0.6 eV from measured ones on average; formation energies were 0.5 eV off for Schottky and Frenkel pairs, nearly all in halides, and a like calculation of neutral oxygen vacancies was 0.8 eV off."}, "notes": ["The remaining notes are on the crystal's structure and ground state.", "The gap in r²SCAN is typically 20 to 30% too narrow, by our tests."], "caution": "Some of these results are doubtful; see the notes after them.", "values": {"host_band_gap_eV": 4.32, "stable_charges": [2, 1, 0], "further_charges_may_be_stable": true, "transition_levels": [{"charges": "+2/+1", "above_valence_band_eV": 1.48, "below_conduction_band_eV": 2.84}, {"charges": "+1/0", "above_valence_band_eV": 1.7, "below_conduction_band_eV": 2.62}], "formation_energy_with_fermi_level_at_valence_band_top_eV": {"+2": -2.2, "+1": -0.72, "0": 0.98}, "formation_energy_with_fermi_level_in_mid_gap_eV": 0.98, "growth_for_these_energies": {"favours_the_defect": "most", "chemical_potentials_from_elements_at_0_K_eV": {"O": -1.22}, "in_equilibrium_with": ["solid Sr₃TeO₆ from the Materials Project", "solid Sr₃Te₄O₁₁ from the Materials Project"]}, "opposite_growth": {"chemical_potentials_from_elements_at_0_K_eV": {"O": -1.1}, "in_equilibrium_with": ["O₂ gas at 1000 K and 1 bar"], "adds_to_formation_energy_eV": 0.12}, "unpaired_electrons": {"+2": 0, "+1": 1, "0": 0}, "capture_of_a_carrier": {"charge_before": 1, "captures": "electron", "zero_phonon_line_eV": 2.62, "relaxation_energy_eV": 1.37, "mean_phonon_energy_meV": 55, "huang_rhys_factor": 24.8, "classical_barrier_to_nonradiative_capture_eV": 0.29, "emission_peak_if_radiative_eV": 1.25, "emission_width_at_300_K_eV": 0.73}}, "structure": {"cell": {"a": 5.6, "b": 13.15, "c": 5.03}, "sites": [["Sr", "4c", 0, 0.1664, 0.25], ["Te", "4c", 0, 0.4302, 0.25], ["O", "8d", 0.1874, 0.4577, 0.5724], ["O", "8d", 0.2143, 0.3333, 0.1314]], "relaxed_in": "r²SCAN", "starting_structure": "a measured one from the Crystallography Open Database"}, "ground_state": {"method": "r²SCAN", "program": "our DFT code", "energy_above_hull_meV_per_atom": 0, "magnetic_order": "none"}, "notes_on_the_results": {"notes": ["Charges from +2 to 0 were calculated, in a supercell of 96 atoms whose images lie 11.2 Å apart. There, at one mean-value k-point, away from Γ, VASP relaxed six defect structures with PBEsol, and then, with r²SCAN, the best at each charge that the defect held. A relaxation stops, often at its first step in the second functional, once it is predicted to gain under 4 meV more in the first or 8 meV in the second, and that gain is counted. One that runs out of steps may have up to 50 meV left. The size correction (after Kumagai and Oba) uses a static permittivity of 7.2 to 12.7 by axis. Of two sites it is on the one that is lowest at a charge of +2, by 0.66 eV in PBEsol. Its other charges were started only there, and on another site its levels may differ.", "Aligned by the mean electrostatic potential, HSE06's valence-band top lies 0.85 eV below r²SCAN's, and its conduction-band bottom 0.35 eV above r²SCAN's, whose gap is 3.12 eV with the supercell's settings. These values leave out spin–orbit coupling, which hardly changes the ground state's gap. Unless it is said below, a deep level stays put while those edges move, so its depth changes by that edge's shift.", "At a charge of +2, its nearest Te (at first 1.85 Å away) moves about 0.35 Å outwards. At a charge of +1, with one unpaired electron and 70% of the atoms' spin on two O and one Te, its nearest Te (at first 1.85 Å away) moves about 0.05 Å outwards. At a charge of 0, its nearest Te (at first 1.85 Å away) moves about 0.2 Å inwards.", "At a charge of +1 the defect can capture an electron from the conduction-band bottom, which frees 2.62 eV. The atoms then move, by 3.7 amu^½ Å in mass-weighted distance, and give 1.37 eV to phonons, so the emission peaks at 1.25 eV. Of that relaxation, 0.35 eV is the correction for the cell's size, mostly for the ions' polarisation beyond it. The motion and its forces are only those within the cell. By the forces that set off that motion, the phonons' mean energy is 55 meV, and so the Huang–Rhys factor is 25. That makes the band 0.65 eV wide at half its height in the cold, and 0.73 eV at 300 K. The two states' parabolas cross 0.29 eV up, which is the classical barrier to capture without light. Any error in HSE06's gap passes into these energies. Stiff modes rule the phonons' mean energy, so the Huang–Rhys factor is a lower bound. The electron is taken from its band's edge, though by this method it first traps itself in this crystal, by 0.63 eV, which would lower the zero-phonon line by as much. In our tests in GaN, this method's emission peaks were 0.15 to 0.9 eV too low.", "No run was made at a negative charge, since the search stops where PBEsol shows no level of the defect's own for more electrons, so such a state isn't ruled out.", "O₂ is taken as no richer than at 1000 K and 1 bar, and all else is at 0 K. With the Fermi level less than 1.10 eV above the valence-band top its energy is below zero, so it would form until it had pushed the Fermi level back.", "The charge +1 is stable by only 0.11 eV, which is within this method's error, so it may not be stable at all. HSE06 often makes so wide a gap too narrow, by a few tenths of an eV or, in the widest, by over 2 eV, so levels may lie further from one edge or both than is given, and one just inside the true gap may be missed. The edges' error also passes into the formation energies of charged states, and of those with a shallow or localised carrier."]}, "run_times": {"this_property": ["Our DFT code, r²SCAN single point (24 atoms, 24 k-points): 13 s on 4 vCPUs (Intel Xeon 6975P-C).", "Our DFT code, HSE06 single point with band energies (24 atoms, 18 k-points, bands at 1 k-point): 83 s on 16 vCPUs (AMD EPYC).", "Our DFT code, r²SCAN single point with band energies (24 atoms, 64 k-points, bands at 4 k-points): 21 s on 4 vCPUs (AMD EPYC).", "Our DFT code, r²SCAN DFPT Γ-point phonons, permittivity and Born charges with their ground state (24 atoms, 24 k-points, further k-points of its own for the field's response): 5.6 min on 4 vCPUs (Intel Xeon Platinum 8259CL).", "pydefect, finite-size charge corrections, 8 runs: 2 to 3 s each on 4 vCPUs, summing to 18 s.", "Its runs, timed or not, include those on the perfect crystal, and any on an element, but not those behind its hull of competing phases."]}}